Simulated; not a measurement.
{"formula": "Sc2S3", "space_group": "P-3m1", "property": "lattice thermal conductivity", "of": {"temperature_K": 300}, "method": {"name": "the phonons' Boltzmann equation with three-phonon, four-phonon and isotope scattering, and wave-like tunnelling between branches, on forces from r²SCAN+rVV10", "program": "The DFT code, phono3py 4.13 and FourPhonon 1.3, with our own scripts for the force constants", "known_error": "In our test of r²SCAN+rVV10 near 300 K on 14 crystals of layers or chains, and none of molecules, it was typically a factor of 1.4 from the measured value, and mostly too high."}, "notes": ["The conductivity is a mean over directions, for the perfect lattice as it is at 0 K, whether or not that survives to this temperature.", "The force constants were fitted to the forces in 114 randomly displaced supercells, with Born charges found by perturbation theory with r²SCAN.", "Across weak bonds the value is the least sure: in three layered crystals, other random supercells moved it by 11 to 24%, and the ratio of the best direction to the worst by up to 37%.", "The strongest bonds set the cubic forces' share, which says little of a loosely held atom.", "The carriers' medians are weighted by the heat that each mode carries, and that of the free path needn't be the product of the other two. These medians follow whichever modes still carry the heat, so more scattering can raise them.", "The carriers' speed along a direction is only its part that way, and the figures that name no direction are of the mean.", "Branches are counted from the lowest at each wavevector.", "The phonons' mesh has 2,527 wavevectors, and a listed mode's share of the heat is that of all its equivalent wavevectors together. The modes nearest Γ also stand for the longer waves that the mesh misses, so their shares, and those of the lowest frequencies, depend on the mesh.", "Tunnelling between branches is in the conductivity, and is left out of the shares of the heat and of the medians.", "The grains' walls are taken to scatter every phonon. The values by axis within one grain include tunnelling.", "An element's sites are numbered in the order in which the structure lists them.", "Wavevectors q are in the reciprocal axes of the conventional cell.", "The remaining notes are on the crystal's structure and ground state.", "The gap in r²SCAN+rVV10 is typically 20 to 30% too narrow, by our tests."], "caution": "Some of these results are doubtful; see the notes after them.", "values": {"conductivity_W_per_m_K": 7.1, "conductivity_by_axis_W_per_m_K": {"a": 9.7, "b": 9.7, "c": 1.8}, "isotopically_pure_conductivity_W_per_m_K": 7.1, "conductivity_in_100_nm_grains_W_per_m_K": 4.7, "conductivity_by_axis_within_one_100_nm_grain_W_per_m_K": {"a": 6.6, "b": 6.6, "c": 0.79}, "frequency_below_which_heat_is_carried_in_100_nm_grains_cm-1": {"50%": 90, "90%": 189}, "percent_of_heat_by_the_lowest_three_branches_in_100_nm_grains": 69, "lattice_thermal_diffusivity_mm2_per_s": 4.1, "isochoric_heat_capacity_MJ_per_m3_K": 1.72, "heat_carriers": {"median_free_path_nm": 35, "median_speed_km_per_s": 3.2, "median_lifetime_ps": 10.0, "percent_of_heat_capacity_that_carries_half_the_heat": 1.5}, "heat_carriers_along_the_best_direction": {"median_speed_km_per_s": 2.7, "median_lifetime_ps": 8.1, "percent_of_heat_capacity_that_carries_half_the_heat": 1.2}, "heat_carriers_along_the_worst_direction": {"median_speed_km_per_s": 2.7, "median_lifetime_ps": 70, "percent_of_heat_capacity_that_carries_half_the_heat": 0.05}, "frequency_below_which_heat_is_carried_cm-1": {"50%": 64, "90%": 161}, "percent_of_heat_by_frequency_cm-1": {"0 to 25": 16, "25 to 50": 23, "50 to 75": 19, "75 to 100": 10, "100 to 125": 13, "125 to 150": 6, "150 to 175": 4, "175 to 200": 2, "200 to 225": 1, "225 to 250": 0, "over 250": 5}, "percent_of_heat_by_branch": {"1": 27, "2": 26, "3": 25, "4": 9, "5": 3, "6": 5, "7 to 15": 6}, "modes_that_carry_the_most_heat": [{"branch": 3, "at": "q = (1/19, 0, 0)", "equivalent_wavevectors": 6, "frequency_cm-1": 36, "speed_km_per_s": 6.5, "lifetime_ps": 27, "percent_of_heat": 2.8}, {"branch": 2, "at": "q = (1/19, 0, 0)", "equivalent_wavevectors": 6, "frequency_cm-1": 21, "speed_km_per_s": 3.9, "lifetime_ps": 67, "percent_of_heat": 2.5}, {"branch": 3, "at": "q = (1/19, 0, 1/7)", "equivalent_wavevectors": 6, "frequency_cm-1": 37, "speed_km_per_s": 6.2, "lifetime_ps": 28, "percent_of_heat": 2.4}, {"branch": 2, "at": "q = (0, 1/19, 1/7)", "equivalent_wavevectors": 6, "frequency_cm-1": 23, "speed_km_per_s": 3.8, "lifetime_ps": 65, "percent_of_heat": 2.0}, {"branch": 3, "at": "q = (0, 0, 1/7)", "equivalent_wavevectors": 2, "frequency_cm-1": 19, "speed_km_per_s": 3.5, "lifetime_ps": 180, "percent_of_heat": 1.9}, {"branch": 1, "at": "q = (0, 1/19, 1/7)", "equivalent_wavevectors": 6, "frequency_cm-1": 21, "speed_km_per_s": 2.9, "lifetime_ps": 100, "percent_of_heat": 1.9}, {"branch": 3, "at": "q = (0, 1/19, 1/7)", "equivalent_wavevectors": 6, "frequency_cm-1": 36, "speed_km_per_s": 6.2, "lifetime_ps": 22, "percent_of_heat": 1.9}, {"branch": 1, "at": "q = (1/19, 0, 0)", "equivalent_wavevectors": 6, "frequency_cm-1": 10, "speed_km_per_s": 2.3, "lifetime_ps": 140, "percent_of_heat": 1.8}], "heat_capacity_weighted_anharmonic_linewidth_percent_of_frequency": 1.5, "cubic_forces_at_classical_thermal_displacements_percent_of_harmonic": 18, "four_phonon_percent_of_heat_carrying_phonons_scattering": 5, "tunnelling_percent_of_conductivity": 1}, "structure": {"cell": {"a": 3.719, "c": 8.992}, "sites": [["Sc", "2d", "1/3", "2/3", 0.1885], ["S", "1a", 0, 0, 0], ["S", "2d", "1/3", "2/3", 0.6762]], "relaxed_in": "r²SCAN+rVV10", "starting_structure": "a calculated one from the Open Quantum Materials Database"}, "ground_state": {"method": "r²SCAN+rVV10", "program": "dft", "energy_above_hull_meV_per_atom": 80, "magnetic_order": "none"}, "notes_on_the_results": {"notes": ["The conductivity would be 7% higher without four-phonon scattering, and 6% lower in the relaxation-time approximation.", "Our own correction for the longest sound waves, which phono3py's mesh samples poorly, gives 9% of the conductivity.", "By the fitted force constants, the lowest optical mode at Γ is 85 cm⁻¹, moving the atoms mostly perpendicular to c, with 61% of its kinetic energy on Sc and 39% on S (39% on S2); and the lowest mode of the waves that double the cell, at A, is 17 cm⁻¹, moving the atoms mostly perpendicular to c, with 51% of its kinetic energy on S (34% on S2 and 17% on S1) and 49% on Sc. Under 40 cm⁻¹ the fit can be off by tens of cm⁻¹, and can hide a weak instability. A mode can be low because its atoms are heavy, so these shares needn't show which atom is held most loosely.", "In its harmonic spectrum, by frozen waves, a mode at Γ or on the zone's boundary is too soft, beside the calculation's noise, to be sure of its frequency or that it's real.", "The remaining notes are on the crystal's structure and ground state.", "The crystal lies 80 meV per atom above another structure of this formula, one from the Materials Project in space group Fddd."]}, "run_times": {"this_property": ["Drawing of randomly displaced supercells: 1 s on 4 vCPUs (Intel Xeon).", "r²SCAN+rVV10 single point, 52 runs (30 atoms): from 4 s (12 k-points) to 23 s (36 k-points) on 16 vCPUs, summing to 9.3 min.", "r²SCAN+rVV10 single point, 66 runs: from 16 s (20 atoms, 15 k-points) to 36 s (25 atoms, 12 k-points) on 4 vCPUs (Intel Xeon), summing to 25 min.", "r²SCAN DFPT permittivity and Born charges with their ground state (5 atoms, 144 k-points, further k-points of its own for the field's response): 21 s on 4 vCPUs (Intel Xeon).", "phono3py and FourPhonon, phonon Boltzmann transport with three-phonon scattering and randomly sampled four-phonon processes, after a fit of force constants to given forces (5 atoms, 2,527 three-phonon q-points): 2.0 min on 16 vCPUs (AMD EPYC).", "Together these used 4.7 vCPU-hours."]}}